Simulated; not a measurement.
{"formula": "Ba2PtTiO6", "space_group": "Fm-3m", "property": "spin–orbit splittings at the band edges", "method": {"name": "r²SCAN with spin–orbit coupling", "program": "dft", "known_error": "In our tests on 11 semiconductors with no atom heavier than tellurium, r²SCAN's split-off energies were typically 5% under the measured ones (in Carrier and Wei, arXiv:cond-mat/0403409), while its gaps are usually too narrow, and its spin splittings have had only one test against measurement (Sakano et al., arXiv:1205.3005)."}, "notes": ["The bands, and so the gap, were made self-consistent with spin–orbit coupling, with no atom moved.", "The crystal has an inversion, which with time reversal keeps every level twofold, so no band's spins are split.", "The remaining notes are on the crystal's structure and ground state.", "In our tests on compounds of Rh, Ir, Pd, Pt or Au with oxygen or a halogen, the gap in r²SCAN was typically 30 to 50% narrower than HSE06's, which may itself be too wide."], "structure": {"cell": {"a": 8.018}, "sites": [["Ba", "8c", 0.25, 0.25, 0.25], ["Pt", "4a", 0, 0, 0], ["Ti", "4b", 0.5, 0.5, 0.5], ["O", "24e", 0.2536, 0, 0]], "relaxed_in": "r²SCAN", "starting_structure": "a calculated one from the Alexandria database"}, "values": {"r²SCAN_gap_without_the_coupling_eV": 1.27, "r²SCAN_gap_with_the_coupling_eV": 1.18, "valence_top_at": "X", "conduction_bottom_at": "Γ", "valence_spin_splitting_meV": 0, "valence_spin_splitting_coefficient_α_eV_Å": 0, "conduction_spin_splitting_meV": 0, "conduction_spin_splitting_coefficient_α_eV_Å": 0}, "ground_state": {"method": "r²SCAN", "program": "dft", "energy_above_hull_meV_per_atom": 19, "magnetic_order": "none"}, "notes_on_the_results": {"notes": ["Without the coupling, neither edge is a threefold level that lies clear of the other bands, so no split-off energy is given."]}, "run_times": {"this_property": ["r²SCAN+SOC single point with band energies (10 atoms, 4×4×4 k-mesh, with a search for the band edges over many further k-points): 7 s on 16 vCPUs (AMD EPYC)."]}}